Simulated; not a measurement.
{"formula": "UP2S7", "space_group": "Fddd", "property": "surface energy and band edges", "of": {"face": "(1 1 1)", "termination": "2 S, with S at 0.58 Å beneath it as cut"}, "method": {"name": "r²SCAN+rVV10 on a slab", "program": "dft", "known_error": "Magnets with a gap are untested, and on ten faces of other crystals ionisation energies were on average 0.8 eV too low in r²SCAN and 0.4 eV off in HSE06, and up to 1.7 and 1.1 too low."}, "notes": ["The slab was started in the crystal's magnetic order, and no other was tried at the face.", "Its f electrons can settle in other orbitals than the crystal's, which isn't checked directly. In our tests that moved a metal's surface energy by about 0.1 J/m², and made an oxide's far too high.", "The moments are sizes, for each element's outermost atoms, however deep those lie. Each is within a sphere whose radius is about 0.4 of its atom's shortest bond, so a change in that bond at the face changes the value by that alone.", "The cut breaks 2.9 U–S (2.81 to 2.93 Å) and 1.5 P–S (2.06 Å) bonds per nm², for the two new faces together.", "The slab's atoms weren't shaken in DFT, so any distortion that orders the orbitals at the face may have been missed. In our tests with a U on six faces whose ions have a choice of orbitals, shaking lowered two surface energies, by 12 and 23%.", "The slab is bare and stoichiometric. A learned potential (PET-OMat) chose its cut and starting positions, from which r²SCAN+rVV10 relaxed it, with its middle held. A reconstruction may have been missed.", "The remaining notes are on the crystal's structure and ground state.", "A partly filled 5f shell has several states in r²SCAN, and a calculation can end in one that is up to 0.1 eV per atom above the lowest, with another gap and another ranking of the magnetic orders.", "The ground state's moments on uranium are the spins alone, without the orbital moments that spin–orbit coupling brings. The real moments on uranium, and their order, may be quite different, or they may vanish.", "r²SCAN puts the filled 5f levels of uranium too high and the empty ones too low, so the real gap may be much wider than r²SCAN's.", "With spin–orbit coupling a gap in r²SCAN+rVV10 is usually too narrow, so it needn't be nearer the real one than the gap without.", "r²SCAN+rVV10 can choose the wrong magnetic order, or give one to a crystal that really has none."], "caution": "Some of these results are doubtful; see the notes after them.", "values": {"surface_energy_J_per_m2": 0.41, "ionisation_energy_eV": 6.12, "electron_affinity_eV": 5.43, "gap_at_face_eV": 0.69, "tensile_surface_stress_averaged_over_directions_N_per_m": -0.2, "outer_atoms_move_out_from_slab_middle_A": {"S": {"least": -0.18, "greatest": 0.23}}, "moment_within_spheres_of_topmost_atoms_μB": {"U": 1.04}, "their_moment_within_spheres_in_the_crystal_μB": {"U": 1.9}}, "structure": {"origin_choice": 2, "cell": {"a": 8.973, "b": 15.101, "c": 30.355}, "sites": [["U", "16g", 0.125, 0.125, 0.0137], ["P", "32h", 0.1166, 0.3188, 0.0692], ["S", "16f", 0.125, 0.4027, 0.125], ["S", "32h", 0.0352, 0.2773, 0.4232], ["S", "32h", 0.0662, 0.0063, 0.9431], ["S", "32h", 0.0879, 0.3427, 0.73]], "relaxed_in": "r²SCAN+rVV10", "starting_structure": "a measured one from the Crystallography Open Database", "slab": {"atoms": 120, "thickness_A": 22.4, "surface_cell": {"a": 8.78, "b": 15.83, "gamma": 98.3}}}, "ground_state": {"method": "r²SCAN+rVV10", "program": "dft", "energy_above_hull_meV_per_atom": 0, "magnetic_order": "ferromagnetic", "kind_of_order_is_decided_in_this_method": false}, "notes_on_the_results": {"notes": ["Relaxing moves S atoms by up to 3.2 Å, so the values are of a face that has rearranged, and may no longer end as it was cut.", "A calculation of the band edges in HSE06 failed.", "The values leave out spin–orbit coupling, which takes the crystal's gap from 0.69 to 0.53 eV, and can move both band edges.", "Another cut of this face gives 0.28 J/m².", "The remaining notes are on the crystal's structure and ground state.", "The magnetic order is undecided, since the lowest states are too close to rank with confidence.", "The gap depends on the order: in r²SCAN+rVV10 and on the same k-points, another state, with opposed spins and no net moment, has a gap that is 0.07 eV wider.", "The ground state's band edges weren't searched for again with spin–orbit coupling, so its gap with that may be too wide."]}, "run_times": {"this_property": ["The learned potential PET-OMat, first guess at the structure, which DFT may not use (40 atoms): 9 s on 4 vCPUs (Intel Xeon).", "The learned potential PET-OMat, screening and relaxations of candidate slabs, 4 runs: from 1.9 min (at most 96 atoms, 1 face) to 17 min (at most 200 atoms, 9 faces) on 16 vCPUs, summing to 24 min.", "r²SCAN+rVV10 relaxation in a fixed cell, 12 runs (spin-polarised, cell with vacuum): from 1.8 min (40 atoms, 9 k-points, 8 steps) to 30 min (120 atoms, 6 k-points, 11 steps) on 16 vCPUs, summing to 1.9 h.", "r²SCAN+rVV10 single point, 21 runs (spin-polarised): from 42 s (40 atoms, 4 k-points, cell with vacuum) to 14 min (120 atoms, 8 k-points, cell with vacuum) on 16 vCPUs, summing to 71 min.", "r²SCAN+rVV10 single point with band energies, 7 runs (spin-polarised): from 16 s (40 atoms, 9 k-points, bands at 1 k-point) to 21 min (120 atoms, 8 k-points, bands at 17 k-points, cell with vacuum) on 16 vCPUs, summing to 53 min.", "HSE06 single point, with its SCF unconverged, 4 runs (spin-polarised): from 4.3 min (40 atoms, 9 k-points) to 36 min (80 atoms, 4 k-points, cell with vacuum) on 32 vCPUs (Intel Xeon), summing to 88 min.", "HSE06 single point, with its SCF unconverged (40 atoms, 4 k-points, spin-polarised, cell with vacuum): 7.3 min on 16 vCPUs (Intel Xeon).", "HSE06 single point, 3 runs (spin-polarised): from 11 min (40 atoms, 9 k-points) to 4.8 h (80 atoms, 2 k-points, cell with vacuum) on 32 vCPUs, summing to 5.2 h.", "HSE06 single point, 2 runs (40 atoms, 4 k-points, spin-polarised, cell with vacuum): 2.6 to 3.5 h each on 16 vCPUs (Intel Xeon).", "PBEsol+U single point, 2 runs (40 atoms, 3 k-points, spin-polarised): 27 to 81 s each on 4 vCPUs (AMD EPYC).", "PBEsol+U search for the lowest filling of the orbitals (40 atoms, 3 k-points, spin-polarised, light settings): 4.3 min on 4 vCPUs (AMD EPYC).", "HSE06 single point, out of memory, 2 runs (80 atoms, 4 k-points, spin-polarised, cell with vacuum): 15 to 36 s each on 16 vCPUs (Intel Xeon).", "Together these used 384 vCPU-hours.", "These runs were for 6 cuts of its faces together."]}}